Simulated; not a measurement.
{"formula": "Eu2ScSbO6", "space_group": "Fm-3m", "property": "Mössbauer parameters", "of": {"nucleus": "151Eu"}, "method": {"name": "r²SCAN", "program": "dft", "known_error": "In our tests its isomer shifts missed 26 measured ones by 1.3 mm/s on average, of a range of 14."}, "notes": ["The parameters are for atoms at rest. Velocities are for the γ ray of 21.54 keV.", "The isomer shift is against EuF₃, from the density at the nucleus by a straight line that is fitted to the measured shifts of 26 sites. It spreads the shifts of Eu(II) about half as widely again as they are measured. For Eu(III) it has held only in oxides and a fluoride. Beside Cl and Br, r²SCAN left that ion partly divalent, and its shift 4 mm/s too low.", "The values leave out spin–orbit coupling.", "The remaining notes are on the crystal's structure and ground state.", "r²SCAN can make the volume of a compound of divalent Eu 5% too small.", "r²SCAN puts europium's filled 4f states too high, so the real gap may be much wider than r²SCAN's.", "With spin–orbit coupling a gap in r²SCAN is usually too narrow, so it needn't be nearer the real one than the gap without.", "r²SCAN can choose the wrong magnetic order, or give one to a crystal that really has none."], "caution": "The crystal's structure or ground state is in some doubt; see the notes after the results.", "structure": {"cell": {"a": 8.06}, "sites": [["Eu", "8c", 0.25, 0.25, 0.25], ["Sc", "4a", 0, 0, 0], ["Sb", "4b", 0.5, 0.5, 0.5], ["O", "24e", 0.2561, 0, 0]], "relaxed_in": "r²SCAN", "starting_structure": "a calculated one from the Open Quantum Materials Database"}, "values": {"sites": {"Eu": {"isomer_shift_mm_per_s": -15.0, "quadrupole_coupling_mm_per_s": 0}}}, "ground_state": {"method": "r²SCAN", "program": "dft", "energy_above_hull_meV_per_atom": 84, "magnetic_order": "ferromagnetic"}, "notes_on_the_results": {"notes": ["No hyperfine field is given, since in our tests at Eu and Gd its contact part was 3 to 8 times the whole measured field.", "The remaining notes are on the crystal's structure and ground state.", "Another structure of this formula, one built by analogy with a form of Sr₂ScSbO₆, in space group P2_1/c, lies 28 meV per atom below the crystal.", "Going by its formulas, the lowest mixture of competing phases holds more trivalent Eu than the crystal does. r²SCAN binds that ion too weakly, and so puts the crystal too low against that mixture."]}, "run_times": {"this_property": ["r²SCAN single point with electric field gradients (10 atoms, 8×8×8 k-mesh, spin-polarised): 34 s on 4 vCPUs (Intel Xeon)."]}}